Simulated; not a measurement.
{"formula": "Ca2Au3Ga4Ge", "space_group": "P-4m2", "property": "electric field gradients and quadrupole couplings", "method": {"name": "r²SCAN", "program": "dft", "known_error": "These runs use's own PAW data, which differ from the ground state's."}, "notes": ["The gradients are for atoms at rest. Vzz is the tensor's principal value of largest size. A coupling is the size of eQVzz/h, for the isotope's tabulated quadrupole moment Q (Stone, IAEA, INDC(NDS)-0833, 2021). A site's number counts its element's sites in the structure's order.", "Spin–orbit coupling is left out, which can move the gradients at and beside Au. In our tests it moved some heavy elements' by next to nothing, and Bi's in Bi₂Se₃ by over half."], "caution": "Some of these results are doubtful; see the notes after them.", "structure": {"cell": {"a": 4.284, "c": 10.977}, "sites": [["Ca", "2g", 0, 0.5, 0.2501], ["Au", "1a", 0, 0, 0], ["Au", "2g", 0, 0.5, 0.6351], ["Ga", "1c", 0.5, 0.5, 0.5], ["Ga", "1d", 0, 0, 0.5], ["Ga", "2g", 0, 0.5, 0.8622], ["Ge", "1b", 0.5, 0.5, 0]], "relaxed_in": "r²SCAN", "starting_structure": "a calculated one from the Alexandria database"}, "values": {"sites": {"Ca": {"Vzz_1e21_V_per_m2": 1.48, "asymmetry": 0.39, "isotope": "43Ca", "quadrupole_coupling_size_MHz": 1.46, "highest_NQR_line_MHz": 0.308}, "Au1": {"Vzz_1e21_V_per_m2": -11.7, "asymmetry": 0.0, "Vzz_axis": "along c", "isotope": "197Au", "quadrupole_coupling_size_MHz": 155, "highest_NQR_line_MHz": 77.6}, "Au2": {"Vzz_1e21_V_per_m2": -7.28, "asymmetry": 0.43, "Vzz_axis": "along c (towards a neighbouring Ga)", "isotope": "197Au", "quadrupole_coupling_size_MHz": 96.3, "highest_NQR_line_MHz": 49.7}, "Ga1": {"Vzz_1e21_V_per_m2": -3.35, "asymmetry": 0.0, "isotope": "69Ga", "quadrupole_coupling_size_MHz": 13.9, "highest_NQR_line_MHz": 6.93}, "Ga2": {"Vzz_1e21_V_per_m2": -2.48, "asymmetry": 0.0, "isotope": "69Ga", "quadrupole_coupling_size_MHz": 10.3, "highest_NQR_line_MHz": 5.13}, "Ga3": {"Vzz_1e21_V_per_m2": 3.29, "asymmetry": 0.92, "isotope": "69Ga", "quadrupole_coupling_size_MHz": 13.6, "highest_NQR_line_MHz": 7.7}, "Ge": {"Vzz_1e21_V_per_m2": -10.0, "asymmetry": 0.0, "isotope": "73Ge", "quadrupole_coupling_size_MHz": 47.5, "highest_NQR_line_MHz": 7.91}}}, "ground_state": {"method": "r²SCAN", "program": "dft", "energy_above_hull_meV_per_atom": 23, "magnetic_order": "none"}, "notes_on_the_results": {"notes": ["By Löwdin's projections in the DFT code, Au1's d orbitals hold 9.60 electrons, and dxy + dx²−y² − (dxz + dyz)/2 − dz² is +0.01, with z along the axis of Vzz; Au2's d orbitals hold 9.56 electrons, and dxy + dx²−y² − (dxz + dyz)/2 − dz² is +0.01, with z along the axis of Vzz. These counts move charge from anions to cations, so they compare only between sites with like neighbours, and to about 0.03 electron. A positive imbalance makes Vzz more positive, but uneven p orbitals, which aren't counted, often outweigh it.", "The gradient at Au1 and Au2 is less sure than the known error says. Those of linear gold(I) were 11 to 38% too small, and those of square-planar gold(III) up to 1.9 mm/s off, most of all where the measured one is near zero.", "At Ca, Ga1, Ga2, Ga3 and Ge, a coarser mesh of k-points may change the gradient by up to a quarter, or by 0.04 × 10²¹ V/m² where it is small.", "Where the asymmetry is near 1, Vzz's sign and axis say little."]}, "run_times": {"this_property": ["r²SCAN single point with electric field gradients (10 atoms, 1,960 k-points): 80 s on 4 vCPUs (Intel Xeon).", "r²SCAN single point with electric field gradients on a coarser k-mesh as a check (10 atoms, 968 k-points): 53 s on 4 vCPUs (Intel Xeon).", "r²SCAN single point (10 atoms, 432 k-points): 52 s on 4 vCPUs (AMD EPYC).", "Together these used 12 vCPU-minutes."]}}